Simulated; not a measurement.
{"formula": "CaYGa2", "space_group": "Fm-3m", "property": "Bader charges", "method": {"name": "r²SCAN, with Bader's analysis of the density", "program": "our DFT code", "known_error": "In our tests on over 100 crystals, our DFT code's and VASP's mean charges of an element differed by 0.01 e in the median, and by about 0.3 e at most, in perchlorates, where our DFT code's match a calculation with all the electrons."}, "notes": ["A Bader charge is not an oxidation state: in a salt it's usually smaller, and in an alloy it also counts how the atoms share the space.", "Our own script averages the atoms' charges, and gives any maximum of the density on a bond between two like atoms of a non-metal or metalloid to those atoms.", "Electrons between the atoms, as in an electride, count as an atom's unless the density has a maximum there."], "values": {"mean_charges_e": {"Ca": 1.29, "Y": 1.49, "Ga": -1.39}, "mean_basin_volumes_Å3": {"Ca": 14.0, "Y": 18.0, "Ga": 30.6}}, "structure": {"cell": {"a": 7.199}, "sites": [["Ca", "4a", 0, 0, 0], ["Y", "4b", 0.5, 0.5, 0.5], ["Ga", "8c", 0.25, 0.25, 0.25]], "relaxed_in": "r²SCAN", "starting_structure": "a calculated one from the Alexandria database"}, "ground_state": {"method": "r²SCAN", "program": "our DFT code", "energy_above_hull_meV_per_atom": 101, "magnetic_order": "none"}, "run_times": {"this_property": ["Our DFT code, r²SCAN single point with Bader charges (4 atoms, 13×13×13 k-mesh): 5 s on 4 vCPUs (AMD EPYC)."]}}